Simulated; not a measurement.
{"formula": "MgIn2I6", "space_group": "R3", "property": "relaxed structure and formation energy", "method": {"name": "r²SCAN+rVV10", "program": "our DFT code"}, "notes": ["A learned potential took the relaxation's first steps, and DFT finished it. No distortion of lower symmetry was looked for, except any that an order of spins or orbitals brings, so the crystal may be unstable against one.", "The values with spin–orbit coupling rest on a further run, with no atom moved. All the others leave it out. In our tests on six compounds, our DFT code and VASP differed by 0.01 eV per atom on average in the coupling's effect on the formation energy.", "The hull is built from a list of measured and predicted phases of these elements, in the same method. Most of those were relaxed by a learned potential and then loosely by DFT, which in a few left the potential's cell as it was.", "A label such as In1 counts that element's sites, in the structure's order.", "The formation energy is relative to hcp Mg, fcc In and solid I₂.", "Our list of phases has no other structure of this formula, so none was compared.", "The gap of a halide in r²SCAN+rVV10 is typically 25 to 35% too narrow, by our tests."], "structure": {"cell": {"a": 7.431, "c": 22.607}, "sites": [["Mg", "3a", 0, 0, 0], ["In", "3a", 0, 0, 0.3332], ["In", "3a", 0, 0, 0.5103], ["I", "9b", 0.0019, 0.3388, 0.7374], ["I", "9b", 0.0019, 0.6259, 0.5886]], "relaxed_in": "r²SCAN+rVV10", "before_relaxation": {"source": "a calculated one from the Alexandria database", "space_group": "R3", "cell": {"a": 7.559, "c": 23.851}, "sites": [["Mg", "3a", 0, 0, 0], ["In", "3a", 0, 0, 0.3323], ["In", "3a", 0, 0, 0.5094], ["I", "9b", 0.0004, 0.3506, 0.7352], ["I", "9b", 0.0035, 0.6319, 0.5929]]}}, "values": {"formation_energy_eV_per_atom": -0.748, "energy_above_hull_meV_per_atom": 51, "cohesive_energy_eV_per_atom": 2.51, "band_gap_eV": 1.31, "gap_is_direct": false, "least_direct_gap_eV": 1.46, "density_g_per_cm3": 4.68, "volume_Å3_per_atom": 40.04, "magnetic_order": "none", "formation_energy_with_spin_orbit_eV_per_atom": -0.734, "band_gap_with_spin_orbit_eV": 1.3, "least_direct_gap_with_spin_orbit_eV": 1.44, "dimensions_of_bonding": 3, "is_polar": true, "nearest_neighbours_Å": {"Mg–I": 2.92, "In–I": 2.94}, "neighbours": {"Mg": "6 I (3 at 2.92 and 3 at 2.93 Å) [MgI₆ octahedron, angles 86 to 94°]", "In1": "6 I at 2.94 Å [InI₆ octahedron, angles 85 to 94°]", "In2": "6 I (3 at 3.30 and 3 at 3.45 Å) [InI₆ octahedron, angles 77 to 94°]", "I1": "1 Mg at 2.93 Å and 2 In at 2.94 and 3.45 Å", "I2": "1 Mg at 2.92 Å and 2 In at 2.94 and 3.30 Å"}, "lowest_mixture_of_other_formulas": [{"formula": "In2I3", "space_group": "P2_12_12_1", "share_of_atoms": 0.37, "formation_energy_eV_per_atom": -0.566, "structure_is_by_analogy": true}, {"formula": "MgI2", "space_group": "P-3m1", "share_of_atoms": 0.333, "formation_energy_eV_per_atom": -1.223, "structure_is_from": "the Materials Project"}, {"formula": "InI3", "space_group": "C2/m", "share_of_atoms": 0.296, "formation_energy_eV_per_atom": -0.614, "structure_is_by_analogy": true}], "energy_above_that_mixture_meV_per_atom": 51}, "notes_on_the_results": {"notes": ["Through its 6 I, Mg shares edges with 3 In, and corners with 6 In. Through its 6 I, In1 shares a face with 1 In, edges with 3 Mg, and corners with 3 In (In–I–In 126°). Through its 6 I, In2 shares a face with 1 In, and corners with 6 Mg and 3 In (In–I–In 126°).", "No moments survive from a start with parallel spins.", "The band gap is indirect, from the zone-boundary point k = (0, 0.5, 1) to Γ. The least direct gap lies at the zone-boundary point k = (0, 0.5, 1). Here k is in the reciprocal axes of the conventional cell."], "on_the_method": {"known_error": "On compounds with a large volume per atom in our tests, it missed measured formation enthalpies by 0.06 eV per atom and volumes by 1.7% on average. Its competing phases and elements may have used any of our builds. Put on one zero, their energies agreed within 0.13 meV per atom in nine of ten, but about one magnetic run in fifty ended in another state."}}, "run_times": {"relaxation_and_ground_state": ["The learned potential PET-MAD, first guess at the structure, which DFT may not use (9 atoms): 15 s on 4 vCPUs (AMD EPYC).", "Our DFT code, r²SCAN+rVV10 single point, 2 runs (9 atoms, 25 k-points): 16 s and 46 s (spin-polarised) on 4 vCPUs (Intel Xeon).", "Our DFT code, r²SCAN+rVV10 relaxation (9 atoms, 25 k-points, 9 steps): 47 s on 4 vCPUs (Intel Xeon).", "Our DFT code, r²SCAN+rVV10 relaxation (9 atoms, 100 k-points, 2 steps): 9 s on 16 vCPUs (Intel Xeon).", "Our DFT code, r²SCAN+rVV10 single point with band energies (9 atoms, 25 k-points, bands at 51 k-points): 20 s on 16 vCPUs (Intel Xeon).", "Our DFT code, r²SCAN+rVV10 single point with band energies (9 atoms, 25 k-points, bands at 40 k-points): 53 s on 4 vCPUs (Intel Xeon).", "Our DFT code, r²SCAN+rVV10+SOC single point with band energies (9 atoms, 25 k-points, bands at 9 k-points): 17 s on 16 vCPUs (Intel Xeon).", "Together these used 24 vCPU-minutes."]}}